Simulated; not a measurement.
{"formula": "GaHfSbO6", "space_group": "P4_2nm", "property": "Bader charges", "method": {"name": "r²SCAN, with Bader's analysis of the density", "program": "our DFT code", "known_error": "In our tests on over 100 crystals, our DFT code's and VASP's mean charges of an element differed by 0.01 e in the median, and by about 0.3 e at most, in perchlorates, where our DFT code's match a calculation with all the electrons."}, "notes": ["A Bader charge is not an oxidation state: in a salt it's usually smaller, and in an alloy it also counts how the atoms share the space.", "Our own script averages the atoms' charges, and gives any maximum of the density on a bond between two like atoms of a non-metal or metalloid to those atoms.", "The values leave out spin–orbit coupling.", "The remaining notes are on the crystal's structure and ground state.", "The gap in r²SCAN is typically 20 to 30% too narrow, by our tests."], "structure": {"cell": {"a": 4.693, "c": 9.307}, "sites": [["Ga", "2a", 0, 0, 0], ["Hf", "2a", 0, 0, 0.3317], ["Sb", "2a", 0, 0, 0.6669], ["O", "4c", 0.1878, 0.1878, 0.8328], ["O", "4c", 0.1988, 0.1988, 0.5064], ["O", "4c", 0.2002, 0.2002, 0.1621]], "relaxed_in": "r²SCAN", "starting_structure": "a calculated one from the Alexandria database"}, "values": {"mean_charges_e": {"Ga": 2.06, "Hf": 2.77, "Sb": 3.1, "O": -1.32}, "mean_basin_volumes_Å3": {"Ga": 7.1, "Hf": 9.8, "Sb": 8.9, "O": 12.8}}, "ground_state": {"method": "r²SCAN", "program": "our DFT code", "energy_above_hull_meV_per_atom": 35, "magnetic_order": "none"}, "run_times": {"this_property": ["Our DFT code, r²SCAN single point with Bader charges (18 atoms, 192 k-points): 31 s on 4 vCPUs (AMD EPYC)."]}}